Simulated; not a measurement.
{"formula": "MgAl2O4", "space_group": "Fd-3m", "property": "point defect", "of": {"defect": "F on O's site"}, "method": {"name": "HSE06 supercell at one k-point, with the atoms relaxed from where r²SCAN left them after a search in PBEsol, and corrected for its size, with r²SCAN's changes of energy in a larger supercell of 182 atoms", "program": "VASP 6.6.1, with our DFT code for the band gap and the permittivities, and pydefect 0.10.1 for the correction", "known_error": "Twenty donors' levels were 0.13 eV from measured ones on average, but the eight deeper than 0.1 eV were 0.3 off and the worst 1.2; those tests had no larger supercell and no relaxation in the hybrid."}, "notes": ["Charges from +1 to −1 were calculated, in a supercell of 84 atoms whose images lie 9.9 Å apart. There, at one mean-value k-point, away from Γ, VASP relaxed eleven defect structures with PBEsol, and then, with r²SCAN, the best at each charge that the defect held. A relaxation stops, often at its first step in the second functional, once it is predicted to gain under 4 meV more in the first or 8 meV in the second, and that gain is counted. One that runs out of steps may have up to 50 meV left. The size correction (after Kumagai and Oba) uses a static permittivity of 7.9.", "Only the nearest neighbours are listed, so longer bonds may be left out.", "The remaining notes are on the crystal's structure and ground state.", "The gap in r²SCAN is typically 20 to 30% too narrow, by our tests."], "caution": "Some of these results are doubtful; see the notes after them.", "values": {"host_band_gap_eV": 7.18, "stable_charges": null, "transition_levels": [{"charges": "+1/-1", "above_valence_band_eV": null, "below_conduction_band_eV": null}]}, "structure": {"origin_choice": 2, "cell": {"a": 8.085}, "sites": [["Mg", "8a", 0.125, 0.125, 0.125], ["Al", "16d", 0.5, 0.5, 0.5], ["O", "32e", 0.2636, 0.2636, 0.2636]], "relaxed_in": "r²SCAN", "starting_structure": "a measured one from the Crystallography Open Database"}, "ground_state": {"method": "r²SCAN", "program": "our DFT code", "energy_above_hull_meV_per_atom": 0, "magnetic_order": "none"}, "notes_on_the_results": {"notes": ["VASP then relaxed the perfect cell and three of the defect's structures in HSE06, on the same lattice. The perfect cell's atoms hardly moved. The valence-band top is the perfect cell's highest level, moved by r²SCAN's step from its k-point to the true top, and the gap of 7.2 eV is HSE06's by our DFT code.", "With r²SCAN, VASP also relaxed the states that are stable or nearly so in a larger supercell, of 182 atoms whose images lie 12.8 Å apart, and corrected them likewise. That changed their energies by −0.02 eV at +1 and −0.03 eV at −1. HSE06 wasn't run in that cell, and its energies at those charges are given the same changes.", "As the Fermi level rises through the gap, the defect's charge seems to go from +1 to −1. (+1/−1) isn't settled: at a charge of 0, the search for a trapped electron found only one that has at most a quarter of its orbital on any one atom, and whose depth this method can't give. Such a carrier can still be a small polaron that one atom shares with its neighbours. By r²SCAN or r²SCAN+rVV10, with the self-interaction taken out, most that we examined had over two thirds of their orbital on seven atoms. Whatever that state's energy, the charges +1 and −1 cross 6.87 eV above the valence-band top and 0.30 eV below the conduction-band bottom, so the donor level is at least that deep. The charge of −1 may not be stable at all, since the state at a charge of 0 may lie lower.", "Counting from the valence-band top, the study from r²SCAN's energies, in the same gap, has (+1/−1) unsettled at 6.96 eV.", "At a charge of +1, it has 1 Mg at 1.97 Å and 3 Al at 2.10 Å, where O had 3 Al at 1.92 Å and 1 Mg at 1.94 Å. At a charge of −1, it has 2 Mg at 1.88 to 2.02 Å, 2 Al at 2.04 to 2.07 Å and 2 O at 2.24 Å, where O had 3 Al at 1.92 Å and 1 Mg at 1.94 Å, and lies 1.3 Å off the site.", "The defect's own relaxation in HSE06 gained 0.00 eV at +1 and 0.01 eV at −1.", "These further numbers aren't settled. A state at a charge of 0 isn't counted, since a carrier is held only weakly or loosely, and a distortion that wasn't calculated might trap it. If it is counted, then by HSE06's own states, at +1, 0 and −1, (+1/0) lies 0.04 eV inside the conduction band, and the uncounted state at a charge of 0 misses being stable by 0.34 eV.", "HSE06 often makes so wide a gap too narrow, by a few tenths of an eV or, in the widest, by over 2 eV, so levels may lie further from one edge or both than is given, and one just inside the true gap may be missed."]}, "run_times": {"this_property": ["Our DFT code, r²SCAN single point (14 atoms, 4×4×4 k-mesh): 5 s on 4 vCPUs (AMD EPYC).", "Our DFT code, HSE06 single point with band energies (14 atoms, 4×4×4 k-mesh, bands at 1 k-point): 14 s on 16 vCPUs (AMD EPYC).", "Our DFT code, r²SCAN single point with band energies (14 atoms, 5×5×5 k-mesh, bands at 4 k-points): 4 s on 4 vCPUs (AMD EPYC).", "Our DFT code, r²SCAN DFPT Γ-point phonons, permittivity and Born charges with their ground state (14 atoms, 4×4×4 k-mesh, 4×4×4 k-mesh for the density and further k-points of its own for the field's response): 30 s on 4 vCPUs (AMD EPYC).", "pydefect, finite-size charge corrections, 17 runs: 2 to 5 s each on 4 vCPUs (AMD EPYC), summing to 49 s.", "Its runs, timed or not, include those on the perfect crystal, and the semilocal search for the defect's structures."]}}